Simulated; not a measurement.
{"formula": "YNiPt", "space_group": "Imma", "property": "relaxed structure and formation energy", "method": {"name": "r²SCAN", "program": "dft", "known_error": "On alloys and other crystals with few anions or none in our tests, it missed measured formation enthalpies by 0.05 eV per atom and volumes by 1.5% on average. Its competing phases and elements may have used any of our builds. Put on one zero, their energies agreed within 0.13 meV per atom in nine of ten, but about one magnetic run in fifty ended in another state."}, "notes": ["A learned potential took the relaxation's first steps, and DFT finished it. No distortion of lower symmetry was looked for, except any that an order of spins or orbitals brings, so the crystal may be unstable against one.", "The values with spin–orbit coupling rest on a further run, with no atom moved. All the others leave it out.", "The hull is built from a list of measured and predicted phases of these elements, in the same method. Most of those were relaxed by a learned potential and then loosely by DFT, which in a few left the potential's cell as it was.", "In our tests the cohesive energies of 22 transition metals missed by 0.4 eV per atom on average, and a compound carries its elements' errors in proportion.", "The states at the Fermi level are averaged over about 0.1 eV.", "The formation energy is relative to hcp Y (ferromagnetic in r²SCAN, unlike the real metal; the moments lower that metal by about 40 meV per Y atom), ferromagnetic fcc Ni and fcc Pt.", "Our list of phases has no other structure of this formula, so none was compared."], "values": {"formation_energy_eV_per_atom": -0.858, "energy_above_hull_meV_per_atom": 54, "cohesive_energy_eV_per_atom": 5.68, "band_gap_eV": 0.0, "states_at_fermi_level_per_eV_per_atom": 0.45, "unenhanced_sommerfeld_coefficient_mJ_per_K2_per_mol_of_atoms": 1.05, "density_g_per_cm3": 11.25, "volume_Å3_per_atom": 16.85, "magnetic_order": "none", "formation_energy_with_spin_orbit_eV_per_atom": -0.853, "band_gap_with_spin_orbit_eV": 0.0, "states_at_fermi_level_with_spin_orbit_per_eV_per_atom": 0.44, "dimensions_of_bonding": 3, "is_polar": false, "nearest_neighbours_Å": {"Ni–Ni": 2.55, "Ni–Pt": 2.61, "Y–Ni": 2.98}, "neighbours": {"Y": "6 Ni (2 at 2.98 and 4 at 3.15 Å), 6 Pt (4 at 3.02 and 2 at 3.09 Å) and 4 Y (2 at 3.18 and 2 at 3.23 Å)", "Ni": "2 Ni at 2.55 Å, 4 Pt at 2.61 Å and 6 Y (2 at 2.98 and 4 at 3.15 Å) [icosahedron]", "Pt": "4 Ni at 2.61 Å, 2 Pt at 2.72 Å and 6 Y (4 at 3.02 and 2 at 3.09 Å) [icosahedron]"}, "lowest_mixture_of_other_formulas": [{"formula": "YPt", "space_group": "Pnma", "share_of_atoms": 0.5, "formation_energy_eV_per_atom": -1.351, "structure_is_from": "the Materials Project"}, {"formula": "YNi4Pt", "space_group": "Cmmm", "share_of_atoms": 0.5, "formation_energy_eV_per_atom": -0.471, "structure_is_by_analogy": true}], "energy_above_that_mixture_meV_per_atom": 54}, "structure": {"cell": {"a": 5.102, "b": 5.435, "c": 7.293}, "sites": [["Y", "4e", 0, 0.25, 0.6197], ["Ni", "4c", 0.25, 0.25, 0.25], ["Pt", "4a", 0, 0, 0]], "relaxed_in": "r²SCAN", "before_relaxation": {"source": "a calculated one from the Alexandria database", "space_group": "Imma", "cell": {"a": 5.15, "b": 5.468, "c": 7.363}, "sites": [["Y", "4e", 0, 0.25, 0.6202], ["Ni", "4c", 0.25, 0.25, 0.25], ["Pt", "4a", 0, 0, 0]]}}, "notes_on_the_results": {"notes": ["No lower state came from starting with parallel or opposed spins."]}, "run_times": {"relaxation_and_ground_state": ["The learned potential PET-OMat, first guess at the structure, which DFT may not use (6 atoms): 12 s on 4 vCPUs (AMD EPYC).", "r²SCAN single point, 10 runs: from 8 s (6 atoms, 384 k-points, light settings) to 37 s (12 atoms, 192 k-points, spin-polarised, light settings) on 4 vCPUs (AMD EPYC), summing to 2.8 min.", "r²SCAN single point, 2 runs (12 atoms, 192 k-points, spin-polarised, light settings): 13 to 18 s each on 16 vCPUs (AMD EPYC).", "r²SCAN relaxation (6 atoms, 384 k-points, 4 steps): 14 s on 4 vCPUs (AMD EPYC).", "r²SCAN single point with band energies (6 atoms, 8×8×8 k-mesh, bands at 348 k-points): 6 s on 16 vCPUs (AMD EPYC).", "r²SCAN single point with density of states (6 atoms, 192 k-points, 1,536-point k-mesh for the density of states): 15 s on 4 vCPUs (AMD EPYC).", "r²SCAN+SOC single point with density of states (6 atoms, 192 k-points, 1,536-point k-mesh for the density of states): 22 s on 16 vCPUs (AMD EPYC).", "Together these used 30 vCPU-minutes."]}}